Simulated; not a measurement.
{"formula": "La2FeCuC", "space_group": "P4/mmm", "property": "electric field gradients and quadrupole couplings", "method": {"name": "r²SCAN", "program": "dft", "known_error": "In our tests on 74 crystals, none a known magnet or with a U, 83 quadrupole couplings lay typically 10% from the measured ones, but small ones can be far off, and in four salts with nearly degenerate d orbitals Fe's Mössbauer splittings were mostly 1.6 to 3 times too large."}, "notes": ["The gradients are those of the magnetic state, whose order, uneven filling of the orbitals or slight distortion can give a site a gradient or an asymmetry that the structure's symmetry forbids.", "The remaining notes are on the crystal's structure and ground state.", "r²SCAN puts the magnetic metals Cr, Fe and Co too low in energy beside many of their compounds, so one that has been made can seem unstable, most of all where that element is among its competing phases.", "r²SCAN can give a metal moments that are too large, or that the real one lacks, and can choose the wrong order."], "caution": "Some of these results are doubtful; see the notes after them.", "values": {"sites": null}, "structure": {"cell": {"a": 5.313, "c": 3.735}, "sites": [["La", "2e", 0, 0.5, 0.5], ["Fe", "1a", 0, 0, 0], ["Cu", "1c", 0.5, 0.5, 0], ["C", "1b", 0, 0, 0.5]], "relaxed_in": "r²SCAN", "starting_structure": "a calculated one from the Alexandria database"}, "ground_state": {"method": "r²SCAN", "program": "dft", "energy_above_hull_meV_per_atom": 69, "magnetic_order": "antiferromagnetic"}, "notes_on_the_results": {"notes": ["The gradients are for atoms at rest. Vzz is the tensor's principal value of largest size, in 10²¹ V/m², and η its asymmetry. C_Q is the size of eQVzz/h, for ⁶³Cu, which has spin 3/2 and Q = −220 mb (Stone, IAEA, INDC(NDS)-0833, 2021). None is given as a value, since a gradient at Cu didn't settle.", "The gradient at Cu didn't settle, since its Vzz of about −0.04 changes by 0.10 on a coarser mesh of k-points.", "Vzz at other sites: La −33.6, Fe −14.7, C −2.30.", "At another element's site that isn't called unsure, a coarser mesh of k-points may change the gradient by up to a quarter, or by 0.04 × 10²¹ V/m² where it is small."]}, "run_times": {"this_property": ["r²SCAN single point with electric field gradients, 2 runs (10 atoms, spin-polarised): 31 s (864 k-points) and 42 s (1,936 k-points) on 16 vCPUs (AMD EPYC)."]}}